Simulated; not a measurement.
{"formula": "As2Se3", "space_group": "P2_1/c", "property": "a dopant's or impurity's charge states, levels and formation energy", "of": {"defect": "O on Se's site", "site": ["Se", "4e", 0.1281, 0.6193, 0.5974]}, "series": ["Guests on Se's site in As2Se3 (P2_1/c)", "O on Se's site in different crystals"], "results": {"r²SCAN+rVV10": {"method": {"name": "r²SCAN+rVV10 supercell at one k-point, searched from several starting structures in PBEsol, corrected for its size, and set against HSE06's band edges", "program": "VASP 6.6.1 for the supercells and the alignment of the band edges, and our DFT code for the host's permittivities, gap in HSE06 and competing phases, with our own scripts for the search, the relaxations and the size correction", "known_error": "As it's run here, against 16 measured levels of s and p elements on a site (12 in Si or Ge), this method was 0.09 eV off on average, or 7% of the gap (34% at worst), where guessing mid-gap is 31% off. That passed our mark. It gave no value for 2 more. The tests of the method as it's run here weren't blind: the calculation, and our rules for which values count, were refined after results on those cases had been seen, though nothing was fitted to them. Formation energies were checked only for 8 interstitial 3d metals in Si, and were 0.43 eV (16%) from measured ones on average, and mostly too low.", "formation_energies": "They are VASP's, all raised by 0.09 eV, which is our DFT code's difference from it on single points at a charge of 0, each with its own elements. That is because VASP's PAW files here are lighter."}, "values": {"host_band_gap_in_HSE06_eV": 2.0, "stable_charges": [0, -2], "further_charges_may_be_stable": true, "transition_levels": [{"charges": "0/-2", "above_valence_band_eV": 1.95, "below_conduction_band_eV": 0.04}], "formation_energy_with_fermi_level_at_valence_band_top_eV": {"0": 0.44, "-2": 4.35}, "formation_energy_with_fermi_level_in_mid_gap_eV": 0.44, "growth_for_these_energies": {"favours_the_defect": "most", "chemical_potentials_from_elements_at_0_K_eV": {"O": -2.17, "Se": -0.23}, "in_equilibrium_with": ["solid As₂O₃ from the Materials Project"]}}, "bader_charges": {"method": "Bader's partition of r²SCAN+rVV10's density in our DFT code, on VASP's structures and spins, in units of e. They are usually much smaller than formal charges.", "by_the_cell's_charge": {"0": {"guest": -1.16, "atom_that_it_replaces": -0.33, "nearest_neighbours": [{"element": "As", "count": 2, "mean_charge": 0.98, "in_the_perfect_crystal": 0.54}]}, "−2": {"guest": -1.16, "atom_that_it_replaces": -0.33, "nearest_neighbours": [{"element": "As", "count": 2, "mean_charge": 0.94, "in_the_perfect_crystal": 0.54}]}}}, "second_code": {"method": "Our DFT code repeated the stable states in r²SCAN+rVV10 as single points on VASP's structures and spins, with its own PAW files and its own energies of the elements. It then searched each for a lower electronic state, with the spin free and the atoms held. The structures, the band edges, any change in a larger supercell and any hydrogen-like estimate are taken from the first calculation, so those aren't checked.", "formation_energy_from_the_elements_in_mid_gap": {"VASP_eV": -1.58, "dft_eV": -1.5, "difference_as_percent": 5.5}, "search_by_charge": {"0": "It found no state more than 0.05 eV lower.", "−2": "It found no state more than 0.05 eV lower."}}}, "HSE06": {"method": {"name": "HSE06 supercell at one k-point, with the atoms relaxed from where r²SCAN+rVV10 left them after a search in PBEsol, and corrected for its size", "program": "Our DFT code, after the semilocal runs in VASP 6.6.1, with our own scripts for the search, the relaxations and the size correction", "known_error": "As it's run here, against 18 measured levels of s and p elements on a site (13 in Si or Ge), this method was 0.08 eV off on average, or 9% of the gap (36% at worst), and mostly too high, where guessing mid-gap is 32% off. That passed our mark. The tests of the method as it's run here weren't blind: the calculation, and our rules for which values count, were refined after results on those cases had been seen, though nothing was fitted to them."}, "values": {"host_band_gap_eV": 2.04, "stable_charges": [0], "transition_levels": []}}, "DD-RSH-CAM": {"method": {"name": "DD-RSH-CAM supercell at one k-point, with the atoms relaxed from where r²SCAN+rVV10 left them after a search in PBEsol, and corrected for its size", "program": "Our DFT code, after the semilocal runs in VASP 6.6.1, with our own scripts for the search, the relaxations and the size correction", "known_error": "As it's run here, against 16 measured levels of s and p elements on a site (13 in Si or Ge), this method was 0.10 eV off on average, or 10% of the gap (42% at worst), and mostly too high, where guessing mid-gap is 31% off. That passed our mark. It gave no value for 2 more. The tests of the method as it's run here weren't blind: the calculation, and our rules for which values count, were refined after results on those cases had been seen, though nothing was fitted to them."}, "values": {"host_band_gap_eV": 2.16, "stable_charges": [0], "transition_levels": []}}}, "agreement": "The functionals r²SCAN+rVV10, HSE06 and DD-RSH-CAM disagree on whether this defect can turn negative (an acceptor level): in r²SCAN+rVV10 it is stable at a charge of 0 and −2; in HSE06 and DD-RSH-CAM at 0. A level counts here however deep it is, and needn't dope the crystal. Further charges may be stable in r²SCAN+rVV10. No level has a value in two of them. These results aren't independent: the hybrids start from r²SCAN+rVV10's structures and spins, or from each other's, and try no other charge, and r²SCAN+rVV10 takes HSE06's band edges.", "formation_energy_from_the_elements_in_mid_gap": {"about": "The guest comes from its element at 0 K, and any atom that it replaces returns to its own, so no compound limits their chemical potentials. The Fermi level is in the middle of HSE06's gap, and each method has its own lowest charge there. The elements have r²SCAN's structures and magnetic orders in each method, but for weak moments and moves worth under 0.05 eV, and any change that r²SCAN found in a larger supercell is added in each. Unless it's noted otherwise, the r²SCAN and rev-vdW-DF2 values are VASP's, shifted by our DFT code's difference from it on single points in r²SCAN. The HSE06 value comes from the same code and supercells as its levels, with no dispersion forces. The rev-vdW-DF2 value comes from single points in VASP on r²SCAN's structures and spins, at each charge within 0.5 eV of the lowest in r²SCAN. HSE06's and rev-vdW-DF2's formation energies haven't been checked against measurements.", "r²SCAN+rVV10": {"program": "VASP, shifted towards our DFT code", "charge": 0, "energy_eV": -1.5}, "HSE06": {"program": "our DFT code", "charge": 0, "energy_eV": -1.42, "by_charge_with_fermi_level_at_valence_band_top_eV": {"0": -1.42}}, "rev-vdW-DF2": {"program": "VASP, shifted towards our DFT code", "charge": 0, "energy_eV": -1.5}, "agreement": {"on_the_sign": "they agree", "spread_eV": 0.08, "spread_as_percent_of_the_mean_size": 5}}, "explaining_quantities": {"about": "These are for the first supercell, and the charges that came out stable, except those whose energy is only an estimate. Each functional relaxes from the last one's structure, and stops once it's predicted to gain under 8 meV more (16 in r²SCAN, after its first step), so distances may be a few hundredths of an Å off its own minimum, or still the last one's. One k-point can split bonds that should be equal, by as much as 6% for a soft centre in a narrow gap, and so a splitting of that size doesn't show a real distortion. A guest's move off its site may be false too. Orbitals are Kohn–Sham ones at the supercell's one k-point, which misses the band edges, and count from that functional's own valence-band top with no correction for the cell's charge, so they aren't transition levels. The nearest atoms needn't all be bonded.", "host_band_edges_on_r²SCAN+rVV10's_structure_with_the_mean_potentials_aligned": {"r²SCAN+rVV10": {"valence_band_top_eV": 0.0, "conduction_band_bottom_eV": 1.48}, "HSE06": {"valence_band_top_eV": -0.25, "conduction_band_bottom_eV": 1.75}}, "host_static_permittivity_in_r²SCAN_principal_values": [7.4, 12.0, 14.9], "r²SCAN+rVV10": {"moments_and_shares": "within VASP's atomic spheres", "nearest_atoms_of_the_replaced_atom_Å": {"As": [2.4, 2.42]}, "by_charge": {"0": {"nearest_atoms_Å": {"As": [1.8, 1.84]}, "guest_off_its_site_Å": 0.64, "largest_move_of_a_host_atom_Å": 0.46, "the_cell's_moment_μB": 0, "highest_filled_orbital": {"eV": -0.17, "percent_on_the_guest": 0}, "lowest_empty_orbital": {"eV": 1.6, "percent_on_the_guest": 0}}, "-2": {"nearest_atoms_Å": {"As": [1.77, 1.92]}, "guest_off_its_site_Å": 0.68, "largest_move_of_a_host_atom_Å": 0.66, "the_cell's_moment_μB": 0, "highest_filled_orbital": {"eV": 1.12, "percent_on_the_guest": 2}, "lowest_empty_orbital": {"eV": 1.49, "percent_on_the_guest": 0}}}}, "HSE06": {"moments_and_shares": "Hirshfeld's and Voronoi's, in our DFT code", "nearest_atoms_of_the_replaced_atom_Å": {"As": [2.38, 2.41]}, "by_charge": {"0": {"nearest_atoms_Å": {"As": [1.8, 1.82]}, "guest_off_its_site_Å": 0.65, "largest_move_of_a_host_atom_Å": 0.47, "the_cell's_moment_μB": 0, "highest_filled_orbital": {"eV": -0.18, "percent_on_the_guest": 0}, "lowest_empty_orbital": {"eV": 2.18, "percent_on_the_guest": 0}}}}, "DD-RSH-CAM": {"moments_and_shares": "Hirshfeld's and Voronoi's, in our DFT code", "nearest_atoms_of_the_replaced_atom_Å": {"As": [2.38, 2.41]}, "by_charge": {"0": {"nearest_atoms_Å": {"As": [1.78, 1.81]}, "guest_off_its_site_Å": 0.67, "largest_move_of_a_host_atom_Å": 0.48, "the_cell's_moment_μB": 0, "highest_filled_orbital": {"eV": -0.19, "percent_on_the_guest": 0}, "lowest_empty_orbital": {"eV": 2.32, "percent_on_the_guest": 0}}}}}, "structure": {"host": {"relaxed_in": "r²SCAN+rVV10", "relaxed_by": "our DFT code", "cell": {"a": 4.322, "b": 9.996, "c": 12.807, "beta": 109.2}, "sites": [["As", "4e", 0.108, 0.1757, 0.4892], ["As", "4e", 0.3747, 0.1973, 0.7645], ["Se", "4e", 0.1281, 0.6193, 0.5974], ["Se", "4e", 0.3178, 0.0911, 0.3468], ["Se", "4e", 0.4401, 0.702, 0.3782]], "starting_structure": "a measured one from the Crystallography Open Database"}, "defect_in_r²SCAN+rVV10": {"supercell_vectors_Å": [[0.0, 9.996, 0.0], [0.104, 0.0, 12.094], [12.967, 0.0, 0.006]], "the_16_nearest_atoms_from_the_guest_by_charge_Å": {"0": [["As", 1.27, 0.12, 1.28], ["As", -0.57, 1.41, -1.03], ["Se", -2.16, 2.25, 0.6], ["As", -2.75, 0.12, 1.6], ["Se", 2.23, 2.24, 0.61], ["Se", -1.92, 0.14, -2.62], ["Se", 0.13, 1.15, 3.23], ["Se", 2.27, 0.19, -2.71], ["Se", -0.24, -2.95, -2.31], ["Se", -0.2, -2.73, 2.95], ["As", 3.71, 1.41, -1.13], ["Se", 1.81, -3.81, 0.24], ["Se", -4.33, -0.64, -0.06], ["Se", 4.37, -0.64, -0.09], ["As", -0.57, 1.15, -4.41], ["Se", -2.52, -3.84, 0.25]], "-2": [["As", 1.32, 0.12, 1.18], ["As", -0.53, 1.48, -1.12], ["As", -2.6, 0.08, 1.58], ["Se", -2.12, 2.27, 0.49], ["Se", -1.84, 0.07, -2.66], ["Se", 2.27, 2.3, 0.45], ["Se", 0.26, 1.23, 3.15], ["Se", 2.44, 0.2, -2.76], ["Se", 0.14, -2.88, -2.47], ["Se", 0.23, -2.59, 2.87], ["Se", -4.19, -0.69, -0.06], ["As", 3.82, 1.49, -1.2], ["Se", 2.2, -3.68, 0.14], ["Se", -2.11, -3.78, 0.23], ["Se", 4.5, -0.55, -0.12], ["As", -0.49, 1.06, -4.44]]}}}, "notes": {"on all the methods": ["Charges from +2 to −2 were calculated, in a supercell of 60 atoms whose images lie 10.0 Å apart. There, at one mean-value k-point, away from Γ, VASP relaxed 100 defect structures with PBEsol, and then, with r²SCAN+rVV10, the best at each charge that the defect held. A relaxation stops, often at its first step in the second functional, once it is predicted to gain under 4 meV more in the first or 8 meV in the second (16 after its first step), and that gain is counted. One that runs out of steps may have up to 50 meV left. The size correction (after Kumagai and Oba) uses a static permittivity of 7.4 to 14.9 by axis. Of the structures in PBEsol, 16 began from random distortions on the reported site, at charges of 0 and −2, and one of these came to no usable end. Where PBEsol left other forms near the best there, the lowest few were relaxed in r²SCAN+rVV10 too. Last, one in PBEsol began from the best structure of a nearby charge. That stage, with its finds carried to nearby charges, lowered the first supercell's own state by 0.38 eV at −2. Each of three sites of Se had its own search through the charges. The numbers here are for the site Se1, on which the defect costs least in r²SCAN+rVV10, to within 0.1 eV, in mid-gap.", "With r²SCAN+rVV10, VASP also ran the states that are stable or nearly so in a larger supercell, of 120 atoms whose images lie 15.7 Å apart, but at a charge of −2, a carrier that was held in the first cell didn't stay localised there by our test, which can be too strict. So they all keep the first cell's energies, of which that state's is less sure than usual.", "At a charge of −2 at least one starting structure didn't settle, or moved atoms too far out for this cell, and is left out.", "The levels on the other sites are only for information, and are from r²SCAN+rVV10's energies, counted from HSE06's valence-band top. On Se2 it costs 0.28 eV more in mid-gap, and has (0/−2) at 1.69 eV. On Se3 it costs 0.62 eV more in mid-gap, and has (+2/0) unsettled at 0.03 eV; (0/−2) at 1.75 eV. So a lower state on another site may have been missed.", "An electron that might trap itself beside it wasn't sought.", "Only the nearest neighbours are listed, so longer bonds may be left out.", "An element's sites are numbered in the order in which the structure lists them.", "Every value leaves out spin–orbit coupling, which in r²SCAN+rVV10 hardly changes the host's gap.", "The host was relaxed with its symmetry kept. On a coarser k-mesh that both codes took, VASP's gap with the supercell's PAW files differs from our DFT code's in HSE06 by −0.006 eV (−0.3%), and in DD-RSH-CAM by +0.011 eV (+0.5%).", "DD-RSH-CAM's share of exact exchange comes from the electronic permittivity in r²SCAN, and wasn't made self-consistent. Fitted to the screening in the random-phase approximation on r²SCAN's bands, its inverse range is 1.20 Å⁻¹.", "The search can still miss a lower structure. In 91 settled defects of a random sample, twelve further random starting structures at each charge that they held lowered the least energy at some Fermi level by over 0.1 eV in 11, in r²SCAN's first supercell. The median of those falls was 0.4 eV (17% of the gap), and the largest 1.9 eV. Counting unstable charges too, 27 of 424 states fell by over 0.1 eV. This record's values include no such further random structures.", "At a charge of −2, the stage with random starts replaced the search's earlier state, for a gain of under 0.5 eV. That earlier state didn't go on to any larger supercell or hybrid, where it could be the lower. ", "These energies are the first supercell's alone, at one k-point. ", "To scale any error here, 0.1 eV is 5% of this crystal's gap in HSE06. The tests and other runs of ours that the methods' notes cite mostly used earlier builds of the programs."], "on r²SCAN+rVV10": ["Aligned by the mean electrostatic potential, HSE06's valence-band top lies 0.25 eV below r²SCAN+rVV10's, and its conduction-band bottom 0.26 eV above r²SCAN+rVV10's, whose gap is 1.48 eV with the supercell's settings. Unless it is said below, a deep level stays put while those edges move, so its depth changes by that edge's shift.", "The level (0/−2) is where those two charges cross, but the charge −1 may be stable between them, since no state was found that holds its hole, but with a calculated band mass of 0.7 free-electron masses that would be bound too tightly for a hydrogen-like model. The charge of 0 may not be stable at all, since the state at a charge of −1 may lie lower.", "At a charge of 0, it has 2 As at 1.80 to 1.84 Å, where Se had 2 As at 2.39 to 2.42 Å, and lies 0.6 Å off the site. At a charge of −2, it has 2 As at 1.77 to 1.92 Å, where Se had 2 As at 2.39 to 2.42 Å, and lies 0.7 Å off the site.", "These further numbers aren't settled. With a calculated band mass of 0.7 free-electron masses, a hydrogen-like model would bind the hole at a charge of −1 by roughly 0.32 eV, though it doesn't hold for so tight an orbit.", "With the Fermi level at the valence-band top, the formation energy is 1.51 eV at a charge of +2 and 2.13 eV at +1. By these runs those charges are never stable, and in a larger cell the defect may not keep them.", "O₂ is taken as no richer than at 1000 K and 1 bar, and all else is at 0 K.", "The level (0/−2) lies inside r²SCAN's own conduction band, and would leave the gap if it moved with that edge to HSE06's. The level (0/−2) lies so near the conduction-band bottom that the charge −2 may not be stable. By this method, the last two electrons at a charge of −2 leave the spin as it was, and this O's bonds about as long. So they may be a pair that the perfect crystal would trap too, which wasn't calculated, and that charge may not be the defect's own.", "The chemical potentials rest on energies at 0 K in r²SCAN+rVV10, by our DFT code, of the elements, the host and any competing phases, each relaxed within its symmetry and searched for lower magnetic states in small cells. Those phases were picked from lists of known and predicted crystals by earlier calculations and learned potentials' estimates, so one may have been missed. Unmeasured cells that seem to be only the host with a little of the guest weren't counted.", "The formation energy depends only on the difference between the two chemical potentials, and other pairs may give the same."], "on HSE06": ["Our DFT code then relaxed the perfect cell and four of the defect's structures in HSE06, on the same lattice but without dispersion forces. The perfect cell's atoms moved by up to 0.04 Å, which gained 0.12 eV, and the defect's structures were given the same moves beforehand. The valence-band top and the gap of 2.04 eV are HSE06's by our DFT code for the crystal's own cell, whose atoms were relaxed likewise, but on a k-mesh and with its symmetry kept. That widened the gap by 0.04 eV.", "At each structure's end our DFT code searched for a lower electronic state, with the net spin free. The atoms were held in that search, so it can miss a state that is lower only once they have moved. For the states that count it found none more than 0.03 eV lower.", "The defect is neutral at every Fermi level, with no level found in the gap. No positive state was found to be stable in the gap (though the crossing (+2/0) lies only 0.42 eV inside the valence band). No negative state was found to be stable in the gap (though the crossing (0/−2) lies only 0.07 eV inside the conduction band).", "Counting from the valence-band top, the study from r²SCAN+rVV10's energies, in HSE06's gap of 2.00 eV on r²SCAN's structure, has (0/−2) unsettled at 1.95 eV.", "At a charge of 0, it has 2 As at 1.81 Å, where Se had 2 As at 2.38 to 2.41 Å, and lies 0.7 Å off the site.", "At a charge of −2 it can rearrange, but the best such structure that was found misses being stable by 0.15 eV where it comes nearest: it has 2 As at 1.77 to 1.89 Å, where Se had 2 As at 2.38 to 2.41 Å, and lies 0.7 Å off the site.", "The defect's own relaxation in HSE06 gained 0.05 eV at +2, 0.03 eV at +1, 0.01 eV at 0 and 0.06 eV at −2."], "on DD-RSH-CAM": ["Our DFT code then relaxed the perfect cell and four of the defect's structures in DD-RSH-CAM, on the same lattice but without dispersion forces. The perfect cell's atoms moved by up to 0.04 Å, which gained 0.13 eV, and the defect's structures were given the same moves beforehand. The valence-band top and the gap of 2.16 eV are DD-RSH-CAM's by our DFT code for the crystal's own cell, whose atoms were relaxed likewise, but on a k-mesh and with its symmetry kept. That widened the gap by 0.04 eV. DD-RSH-CAM's share of exact exchange falls from 100% at short range to 11% at long range, which is the inverse of the crystal's electronic permittivity, and is half way between at 0.4 Å.", "At each structure's end our DFT code searched for a lower electronic state, with the net spin free. The atoms were held in that search, so it can miss a state that is lower only once they have moved. For the states that count it found none more than 0.03 eV lower.", "The defect is neutral at every Fermi level, with no level found in the gap. No positive state was found to be stable in the gap (though the crossing (+2/0) lies only 0.36 eV inside the valence band). No negative state was found to be stable in the gap (though the crossing (0/−2) lies only 0.02 eV inside the conduction band).", "Counting from the valence-band top, the study from r²SCAN+rVV10's energies, in HSE06's gap of 2.0 eV, has (0/−2) unsettled at 1.95 eV.", "At a charge of 0, it has 2 As at 1.79 Å, where Se had 2 As at 2.38 to 2.41 Å, and lies 0.7 Å off the site.", "At a charge of −2 it can rearrange, but the best such structure that was found misses being stable by 0.04 eV where it comes nearest: it has 2 As at 1.75 to 1.86 Å, where Se had 2 As at 2.38 to 2.41 Å, and lies 0.7 Å off the site.", "The defect's own relaxation in DD-RSH-CAM gained 0.06 eV at +2, 0.04 eV at +1, 0.03 eV at 0 and 0.08 eV at −2."]}, "run_times": ["HSE06 single point, with a search for lower states, in our DFT code (60 atoms): 781 s on 8 vCPUs (Intel Xeon).", "HSE06 relaxation, with a search for lower states, in our DFT code, 5 runs (60 atoms): 1,049 to 1,642 s each on 8 vCPUs (AMD EPYC, Intel Xeon).", "HSE06 band edges of the host in our DFT code, 2 runs (20 atoms): 52 to 126 s each on 16 vCPUs (AMD EPYC, Intel Xeon).", "HSE06 relaxation of the host's own cell in our DFT code (20 atoms): 133 s on 8 vCPUs (Intel Xeon).", "DD-RSH-CAM single point, with a search for lower states, in our DFT code (60 atoms): 1,641 s on 8 vCPUs (Intel Xeon).", "DD-RSH-CAM relaxation, with a search for lower states, in our DFT code, 5 runs (60 atoms): 1,244 to 4,714 s each on 8 vCPUs (AMD EPYC, Intel Xeon).", "DD-RSH-CAM band edges of the host in our DFT code, 2 runs (20 atoms): 115 to 230 s each on 16 vCPUs (Intel Xeon).", "DD-RSH-CAM relaxation of the host's own cell in our DFT code (20 atoms): 84 s on 8 vCPUs (AMD EPYC).", "HSE06 single point of a reference in our DFT code, 2 runs (2 to 3 atoms): 10 to 26 s each on 8 vCPUs (AMD EPYC).", "r²SCAN+rVV10 single point, with a search for lower states, in our DFT code, 3 runs (60 atoms): 97 to 531 s each on 8 vCPUs (AMD EPYC, Intel Xeon).", "r²SCAN+rVV10 single point of a reference in our DFT code, 2 runs (2 to 3 atoms): 4 to 19 s each on 8 vCPUs (AMD EPYC)."]}